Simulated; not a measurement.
{"formula": "CaSn3S4", "space_group": "Pm", "property": "Bader charges", "method": {"name": "r²SCAN+rVV10, with Bader's analysis of the density", "program": "our DFT code", "known_error": "In our tests on over 100 crystals, our DFT code's and VASP's mean charges of an element differed by 0.01 e in the median, and by about 0.3 e at most, in perchlorates, where our DFT code's match a calculation with all the electrons."}, "notes": ["Sites are numbered by element in the order of the structure's list, and are given only where an element's atoms differ by 0.05 e or more.", "A Bader charge is not an oxidation state: in a salt it's usually smaller, and in an alloy it also counts how the atoms share the space.", "Our own script averages the atoms' charges, and gives any maximum of the density on a bond between two like atoms of a non-metal or metalloid to those atoms.", "The values leave out spin–orbit coupling."], "caution": "The crystal's structure or ground state is in some doubt; see the notes after the results.", "structure": {"cell": {"a": 4.204, "b": 4.015, "c": 11.444, "beta": 95.91}, "sites": [["Ca", "1a", 0, 0, 0], ["Sn", "1a", 0.1316, 0, 0.5137], ["Sn", "1b", 0.4754, 0.5, 0.745], ["Sn", "1b", 0.6082, 0.5, 0.2507], ["S", "1a", 0.1772, 0, 0.2558], ["S", "1a", 0.8878, 0, 0.7561], ["S", "1b", 0.4915, 0.5, 0.9761], ["S", "1b", 0.7225, 0.5, 0.4786]], "relaxed_in": "r²SCAN+rVV10", "starting_structure": "a calculated one from the Open Quantum Materials Database"}, "values": {"mean_charges_e": {"Ca": 1.54, "Sn": 1.02, "S": -1.15}, "charges_of_unlike_sites_e": {"S1": -1.12, "S2": -1.12, "S3": -1.33, "S4": -1.03}, "mean_basin_volumes_Å3": {"Ca": 14.0, "Sn": 22.2, "S": 27.9}}, "ground_state": {"method": "r²SCAN+rVV10", "program": "our DFT code", "energy_above_hull_meV_per_atom": 56, "magnetic_order": "none"}, "notes_on_the_results": {"notes": ["The remaining notes are on the crystal's structure and ground state.", "At its size, the gap in r²SCAN+rVV10 is typically 20 to 40% too narrow, by our tests, and can be under half the real one."]}, "run_times": {"this_property": ["Our DFT code, r²SCAN+rVV10 single point with Bader charges (8 atoms, 196 k-points): 32 s on 4 vCPUs (AMD EPYC)."]}}